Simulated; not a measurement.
{"material": "amorphous SiO₂/largely crystalline HfO₂ with an oxide layer of Yb", "family": "dipole layers between amorphous silica and largely crystalline hafnia", "design": {"dopant": "Yb", "codopant": null, "share": 50}, "added_cations_1e14_per_cm2": {"Yb": 7.26}, "method": "Learned potentials made this structure. NEP89 quenched the two films, and PET-MAD relaxed them, and then, with every mass set to 25 u, melted the middle of the stack at 5000 K, held it at 3200 K for 4.5 ps, cooled it to 1400 K in 9 ps and then to 100 K, and relaxed it. r²SCAN in VASP at 420 eV (PAW, Γ point, dipole correction) then relaxed it for up to 12 steps, towards 0.12 eV/Å. Atoms tagged 0 stayed where the potentials put them, and those tagged 2 moved as one body. A threshold shift is the vacuum step of a blank, which is the same stack with a layer of HfO₂, less this stack's. The learned potential is poor for open 4f shells, so it melted Lu in place of Yb, and only the DFT relaxation tells the two apart. There Yb is trivalent, with its 4f electrons held in the core, so their levels are left out of the gap. Our DFT code has no PAW file of Eu, Gd or Yb with 4f in the core, so VASP calculated these cells. The undoped ones are our DFT code's.", "check_against_measurements": "This method missed its check: for six elements, differences between mean shifts were 0.32 V off, where 0.25 was allowed and predicting no change gives 0.44. That supports a large change's direction, and not its size. The other quantities are unchecked. No measured shift was compared for Yb.", "limits": "There is no silicon channel, gate metal or fixed charge, and the layer was put at the interface by hand. The potentials have no explicit long-range electrostatics. PET-MAD's energies favour large dipoles more than r²SCAN's do, so it probably exaggerates differences between layers. The slab's free faces can set its gap. The melt's height is fixed by an assumed volume for each oxide, which the added thickness mostly repeats.", "note": "This is one small glass. Its step scatters from glass to glass by 0.6 to 1.2 V, depending on the layer, so only the mean of many is a prediction. A state's shares are of its weight inside VASP's PAW spheres, and another division would give other shares.", "zero_of_the_shifts": "The blank only adds HfO₂ to HfO₂, which should shift nothing, yet its vacuum step lies 0.26 ± 0.05 V from that of the stack with no layer, for an unknown cause. So the zero of these shifts is unsure by about that much, and those from the blank were mostly more negative than the measured ones.", "threshold_shift_of_all_cells_V": {"mean": -0.272, "standard_error": 0.088, "cells": 127, "mean_from_the_stack_with_no_layer": -0.004}, "r2SCAN": {"vacuum_step_hafnia_less_silica_eV": -1.269, "slab_gap_eV": 3.467, "highest_filled_state_shares": {"Si": 0.01, "O": 0.95, "Hf": 0.0, "Yb": 0.04}, "lowest_empty_state_shares": {"Si": 0.25, "O": 0.49, "Hf": 0.16, "Yb": 0.11}, "threshold_shift_V": -0.104, "largest_force_left_eV_per_angstrom": 0.211, "dopants": {"Yb": {"effective_coordination_number": 4.92, "oxygen_bond_angstrom": 2.171, "share_of_its_oxygens_on_Si": 0.61, "share_of_its_oxygens_on_Hf": 0.42}}, "Si_O_Si_bridges": 39, "oxygens_on_one_Si": 17, "O_O_bonds": 0}, "structure_from_the_learned_potentials": {"cell_angstrom": [10.5, 10.5, 29.0], "elements": "Si Si Si O Si O Si O O O O Si Si Si Si O O Si O Si Si O O Si O Si O O Si O O Si O Si O Si Si O Si Si Si O O O O O O O O Si O O O O Si O O O O O O O O O O O O O O O O O O Hf Hf O O O O O O O O O Hf O O O O O O O O Hf O O O Hf O Hf O O Hf O Hf Hf Hf O O O Hf O O Hf Hf O O Hf O O Hf Hf O O O Hf Hf O O Hf Hf O Hf O O O O Hf Hf O O Hf O O O Yb O O O Yb Yb Yb Yb O Yb O Yb O O O O O O Yb", "tags": "10111100011101110101110110100110100001000111000001010100100100000101011121111211211122212221211122121122112222222211222211212111121121211212122111111111111111111111", "positions_angstrom": [[2.391, 7.542, 15.219], [4.583, 10.281, 6.136], [4.314, 7.152, 10.579], [10.12, 1.34, 12.146], [8.445, 9.432, 13.259], [8.472, 4.18, 10.052], [7.96, 3.932, 8.522], [3.571, 0.845, 5.378], [2.392, 4.998, 7.64], [3.504, 0.153, 12.646], [5.671, 6.902, 9.668], [10.205, 4.404, 15.045], [2.43, 1.911, 5.895], [3.138, 10.051, 11.227], [4.786, 3.052, 10.491], [3.076, 0.57, 9.903], [4.439, 0.126, 7.739], [3.288, 4.901, 12.203], [9.932, 1.533, 7.395], [7.427, 3.844, 11.291], [8.758, 1.068, 11.348], [1.554, 8.539, 16.249], [4.771, 2.489, 8.917], [1.072, 9.31, 13.149], [4.284, 6.258, 11.954], [3.667, 1.329, 8.541], [3.053, 6.591, 9.729], [2.744, 3.464, 5.467], [8.448, 7.494, 6.693], [7.364, 8.379, 13.733], [4.062, 8.735, 10.83], [3.612, 7.319, 6.423], [1.755, 5.412, 12.25], [7.721, 10.218, 5.955], [0.664, 5.128, 5.774], [2.115, 6.365, 8.472], [6.062, 6.389, 8.162], [5.07, 1.955, 11.577], [2.249, 4.91, 6.016], [8.604, 1.15, 8.248], [9.87, 1.815, 5.791], [6.04, 4.073, 10.505], [9.355, 7.137, 10.77], [0.32, 5.03, 16.376], [9.361, 3.34, 5.453], [0.924, 1.578, 5.326], [7.606, 2.42, 8.063], [9.434, 7.773, 7.971], [8.337, 8.736, 5.653], [9.843, 7.042, 9.321], [4.711, 6.505, 7.302], [3.471, 3.95, 10.865], [7.852, 10.403, 7.567], [8.059, 10.197, 11.887], [9.651, 4.77, 6.197], [9.295, 4.494, 7.77], [0.643, 6.208, 9.094], [6.132, 10.405, 5.61], [3.072, 6.178, 5.367], [9.624, 5.568, 14.104], [4.128, 8.732, 5.837], [7.008, 7.414, 7.387], [8.808, 6.131, 5.863], [6.715, 4.896, 8.151], [2.352, 7.602, 7.433], [9.837, 7.153, 18.1], [8.712, 0.802, 5.211], [1.595, 9.43, 11.607], [2.51, 1.845, 7.522], [9.004, 0.863, 9.759], [7.471, 4.705, 12.612], [7.761, 2.294, 11.651], [8.707, 1.757, 23.715], [5.814, 8.594, 18.357], [8.659, 0.057, 19.595], [9.048, 3.246, 15.172], [4.614, 1.783, 20.108], [8.677, 3.508, 21.761], [2.112, 1.738, 19.917], [3.158, 1.893, 15.301], [1.023, 8.743, 23.789], [6.938, 6.747, 18.694], [7.292, 0.915, 17.46], [9.914, 3.321, 18.231], [4.832, 5.246, 22.245], [8.711, 8.75, 23.725], [8.674, 10.497, 21.769], [1.235, 10.469, 14.255], [5.952, 3.499, 21.949], [3.462, 1.75, 23.727], [8.68, 7.008, 21.759], [7.388, 9.035, 19.546], [0.707, 7.002, 21.96], [0.768, 1.742, 18.476], [4.803, 0.012, 18.157], [9.515, 5.282, 19.969], [3.463, 8.741, 23.715], [7.421, 6.999, 23.341], [2.11, 8.829, 19.649], [10.087, 5.254, 22.246], [3.79, 8.344, 15.089], [1.779, 6.83, 18.189], [7.416, 3.503, 23.341], [3.428, 6.979, 21.767], [0.524, 5.225, 18.342], [3.325, 0.001, 19.597], [10.087, 8.749, 22.258], [3.422, 0.002, 21.77], [3.423, 3.49, 21.761], [3.461, 5.237, 23.721], [10.088, 1.751, 22.253], [1.02, 1.752, 23.783], [1.018, 5.252, 23.779], [7.419, 0.001, 23.349], [8.589, 7.221, 19.636], [0.899, 3.459, 14.421], [0.7, 3.501, 21.963], [2.172, 10.497, 23.358], [6.272, 8.747, 23.773], [0.701, 10.499, 21.975], [8.568, 3.356, 19.667], [3.23, 3.536, 19.582], [6.266, 5.25, 23.77], [6.542, 8.888, 16.509], [8.708, 5.258, 23.712], [3.19, 6.922, 19.626], [5.912, 1.939, 18.521], [6.407, 2.268, 14.819], [6.166, 5.676, 15.741], [2.171, 6.993, 23.352], [0.784, 8.687, 18.13], [4.581, 8.73, 20.117], [4.831, 1.751, 22.251], [9.876, 8.832, 20.114], [6.269, 1.756, 23.774], [9.93, 1.706, 20.133], [8.605, 0.114, 14.438], [4.839, 8.745, 22.248], [6.898, 0.428, 15.583], [5.946, 0.0, 21.964], [2.104, 0.219, 17.814], [2.171, 3.497, 23.35], [5.953, 6.996, 21.95], [4.518, 5.235, 19.992], [4.522, 3.371, 17.94], [10.327, 1.603, 14.129], [1.595, 7.837, 13.744], [1.901, 3.443, 17.887], [4.436, 7.146, 18.009], [2.65, 3.906, 15.531], [5.657, 5.299, 17.839], [4.542, 1.77, 13.58], [7.213, 4.196, 14.58], [3.768, 4.037, 13.524], [3.09, 10.389, 15.78], [7.034, 3.747, 18.489], [0.084, 6.525, 12.57], [9.973, 8.801, 13.039], [1.945, 5.101, 19.897], [7.375, 1.652, 19.938], [5.13, 0.022, 14.92], [10.047, 0.016, 18.093], [2.666, 6.017, 15.462], [5.809, 7.676, 14.954]]}, "structure_after_r2SCAN": {"cell_angstrom": [10.5, 10.5, 29.0], "elements": "Si Si Si O Si O Si O O O O Si Si Si Si O O Si O Si Si O O Si O Si O O Si O O Si O Si O Si Si O Si Si Si O O O O O O O O Si O O O O Si O O O O O O O O O O O O O O O O O O Hf Hf O O O O O O O O O Hf O O O O O O O O Hf O O O Hf O Hf O O Hf O Hf Hf Hf O O O Hf O O Hf Hf O O Hf O O Hf Hf O O O Hf Hf O O Hf Hf O Hf O O O O Hf Hf O O Hf O O O Yb O O O Yb Yb Yb Yb O Yb O Yb O O O O O O Yb", "tags": "10111100011101110101110110100110100001000111000001010100100100000101011121111211211122212221211122121122112222222211222211212111121121211212122111111111111111111111", "positions_angstrom": [[2.647, 7.54, 15.012], [4.583, 10.281, 6.136], [4.332, 7.188, 10.565], [10.146, 1.318, 12.148], [8.524, 9.363, 13.137], [8.51, 4.151, 10.038], [7.96, 3.932, 8.522], [3.571, 0.845, 5.378], [2.392, 4.998, 7.64], [3.581, 0.204, 12.677], [5.679, 6.906, 9.661], [10.434, 4.312, 15.043], [2.43, 1.911, 5.895], [3.23, 10.086, 11.246], [4.815, 3.077, 10.454], [3.108, 0.58, 9.913], [4.439, 0.126, 7.739], [3.308, 4.908, 12.133], [9.932, 1.533, 7.395], [7.474, 3.846, 11.276], [8.786, 1.075, 11.339], [1.915, 8.557, 16.096], [4.771, 2.489, 8.917], [1.13, 9.217, 13.069], [4.273, 6.277, 11.923], [3.667, 1.329, 8.541], [3.051, 6.653, 9.721], [2.744, 3.464, 5.467], [8.448, 7.494, 6.693], [7.504, 8.233, 13.549], [4.166, 8.777, 10.844], [3.612, 7.319, 6.423], [1.755, 5.361, 12.233], [7.721, 10.218, 5.955], [0.664, 5.128, 5.774], [2.115, 6.365, 8.472], [6.062, 6.389, 8.162], [5.121, 1.944, 11.495], [2.249, 4.91, 6.016], [8.604, 1.15, 8.248], [9.87, 1.815, 5.791], [6.072, 4.097, 10.526], [9.347, 7.106, 10.773], [0.749, 5.073, 16.197], [9.361, 3.34, 5.453], [0.924, 1.578, 5.326], [7.606, 2.42, 8.063], [9.434, 7.773, 7.971], [8.337, 8.736, 5.653], [9.832, 7.034, 9.318], [4.711, 6.505, 7.302], [3.496, 3.977, 10.787], [7.852, 10.403, 7.567], [8.094, 10.177, 11.812], [9.651, 4.77, 6.197], [9.295, 4.494, 7.77], [0.643, 6.224, 9.09], [6.132, 10.405, 5.61], [3.072, 6.178, 5.367], [9.674, 5.414, 14.14], [4.128, 8.732, 5.837], [7.008, 7.414, 7.387], [8.808, 6.131, 5.863], [6.715, 4.896, 8.151], [2.352, 7.602, 7.433], [10.272, 7.25, 17.889], [8.712, 0.802, 5.211], [1.707, 9.412, 11.57], [2.51, 1.845, 7.522], [9.031, 0.895, 9.753], [7.62, 4.768, 12.549], [7.787, 2.3, 11.679], [9.153, 1.894, 23.471], [6.253, 8.698, 18.192], [9.072, 0.212, 19.318], [9.297, 3.156, 15.298], [5.062, 1.924, 19.908], [9.122, 3.645, 21.517], [2.571, 1.846, 19.677], [3.305, 1.928, 15.15], [1.468, 8.88, 23.545], [7.371, 6.874, 18.499], [7.736, 0.94, 17.348], [10.383, 3.439, 18.04], [5.277, 5.382, 22.001], [9.156, 8.886, 23.481], [9.12, 10.633, 21.525], [1.292, 10.37, 14.18], [6.397, 3.635, 21.705], [3.907, 1.886, 23.483], [9.125, 7.144, 21.516], [7.86, 9.152, 19.32], [1.152, 7.138, 21.716], [1.223, 1.848, 18.252], [5.303, 0.148, 18.024], [9.967, 5.41, 19.755], [3.908, 8.877, 23.471], [7.866, 7.135, 23.097], [2.572, 8.949, 19.466], [10.533, 5.39, 22.002], [3.977, 8.394, 14.677], [2.192, 6.97, 18.042], [7.861, 3.64, 23.097], [3.873, 7.116, 21.523], [0.96, 5.362, 18.174], [3.771, 0.117, 19.366], [10.533, 8.885, 22.014], [3.867, 0.139, 21.526], [3.868, 3.626, 21.517], [3.906, 5.373, 23.477], [10.533, 1.888, 22.009], [1.466, 1.888, 23.54], [1.463, 5.388, 23.535], [7.864, 0.137, 23.105], [9.031, 7.362, 19.406], [1.068, 3.384, 14.319], [1.145, 3.638, 21.719], [2.617, 10.633, 23.115], [6.717, 8.883, 23.529], [1.146, 10.635, 21.731], [9.03, 3.487, 19.442], [3.674, 3.643, 19.367], [6.712, 5.386, 23.526], [6.813, 8.958, 16.299], [9.153, 5.394, 23.468], [3.621, 7.054, 19.412], [6.381, 2.054, 18.359], [6.629, 2.336, 14.788], [6.444, 5.715, 15.608], [2.616, 7.13, 23.108], [1.204, 8.816, 17.99], [5.026, 8.843, 19.901], [5.276, 1.887, 22.007], [10.333, 8.971, 19.855], [6.714, 1.893, 23.53], [10.383, 1.817, 19.893], [8.7, 0.033, 14.329], [5.284, 8.881, 22.004], [7.091, 0.474, 15.503], [6.392, 0.136, 21.721], [2.529, 0.261, 17.621], [2.617, 3.634, 23.106], [6.398, 7.132, 21.706], [4.961, 5.363, 19.781], [4.977, 3.463, 17.776], [10.471, 1.532, 14.12], [1.629, 7.735, 13.67], [2.344, 3.557, 17.694], [4.86, 7.269, 17.798], [2.845, 3.955, 15.38], [6.068, 5.395, 17.702], [4.746, 1.84, 13.506], [7.545, 4.241, 14.534], [3.878, 4.035, 13.406], [3.271, 10.386, 15.441], [7.5, 3.864, 18.273], [0.053, 6.434, 12.554], [10.045, 8.728, 12.918], [2.393, 5.208, 19.678], [7.835, 1.803, 19.759], [5.346, 0.078, 14.785], [10.486, 0.161, 17.851], [3.08, 6.061, 15.319], [5.979, 7.676, 14.826]]}, "run_times": ["melt and quench of 2 cells with the learned potential PET-MAD, 64 runs (164 atoms): 2,050 to 5,884 s each on 4 vCPUs (AMD EPYC, Intel Xeon).", "r²SCAN relaxation in VASP, 128 runs (164 atoms): 921 to 14,231 s each on 16 vCPUs (AMD EPYC, Intel Xeon).", "HSE06 single point in VASP, 4 runs (164 atoms): 1,206 to 1,840 s each on 16 vCPUs (AMD EPYC)."]}